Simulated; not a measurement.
{"formula": "Y4PdC2", "space_group": "Cmcm", "property": "orbital make-up of the electronic states", "method": {"name": "r²SCAN, with Löwdin's projections of the states", "program": "our DFT code", "known_error": "In our tests on 61 crystals, our DFT code and VASP agreed within 0.05 eV on a centre and 1 point on a share nine times in ten, but another choice of orbitals often changes a share by 10 to 60% of itself, and typically moves a centre by 0.1 eV, or by 0.3 for an early metal's d and 0.7 for a metal's p."}, "notes": ["Our DFT code projects the states on free atoms' orbitals, made orthogonal by Löwdin's method, and our own script averages over energy, so counts and shares are approximate.", "A shell's centre is the mean energy of the middle 80% of its filled states, over all its element's atoms, and its marks are the means around their 10% and 90% points. Its count includes its share of the bonds, so a formally empty shell has one too.", "Energies are from the Fermi level, and states are counted down to −12 eV, or −17 for Y 4d and C 2p. A shell may have gaps between its marks, so its centre is a mean and needn't be a level. Weight in a distant band can pull a mark far out, and the centre too.", "Densities of states are of both spins, and are converged to about 5%, except beside narrow peaks and in dips. Those at the Fermi level are averaged over about 0.1 eV, so beside a steep edge they take in its tail.", "The rest of the states lies in shells that aren't named, such as most elements' outer s, or in no orbital, as between the atoms. Most metals' empty p shells aren't projected on, so their neighbours' counts and shares take in part of that weight.", "The d shell of Y is wide enough to take in part of the neighbours' states, so its weight in the filled states and at the Fermi level can be too high."], "caution": "The crystal's structure or ground state is in some doubt; see the notes after the results.", "values": {"filled_shells": {"Y 4d": {"electrons_per_atom": 1.9, "centre_eV": null, "lower_mark_eV": null, "upper_mark_eV": -0.3}, "Pd 4d": {"electrons_per_atom": 9.3, "centre_eV": -3.46, "lower_mark_eV": -3.8, "upper_mark_eV": -2.8}, "C 2p": {"electrons_per_atom": 3.4, "centre_eV": -1.61, "lower_mark_eV": -2.9, "upper_mark_eV": -0.9}}, "states_at_the_fermi_level_per_eV_per_atom": 0.64, "mean_states_per_eV_per_atom_in_ranges_from_the_fermi_level": {"−1.5 to 0 eV": 0.73, "−0.3 to 0 eV": 0.53, "0 to 0.3 eV": 0.63, "0 to 1.5 eV": 0.6}, "shares_at_the_fermi_level_percent": {"Y 4d": 66, "C 2p": 10, "Pd 4d": 2, "the rest": 23}, "states_at_the_fermi_level_per_eV_per_atom_of_its_element": {"Y 4d": 0.74, "Pd 4d": 0.088, "C 2p": 0.22}}, "structure": {"cell": {"a": 3.686, "b": 12.134, "c": 12.781}, "sites": [["Y", "4a", 0, 0, 0], ["Y", "4c", 0, 0.4348, 0.25], ["Y", "8f", 0, 0.2658, 0.6063], ["Pd", "4c", 0, 0.1126, 0.25], ["C", "8f", 0, 0.3644, 0.0627]], "relaxed_in": "r²SCAN", "starting_structure": "a calculated one from the Alexandria database"}, "ground_state": {"method": "r²SCAN", "program": "our DFT code", "energy_above_hull_meV_per_atom": 79, "magnetic_order": "ferromagnetic", "kind_of_order_is_decided_in_this_method": false}, "notes_on_the_results": {"notes": ["Part of Y 4d lies far down, among the s bands, which pull its lower mark down to −6.7 eV, and can pull its centre too, which comes out at −2.06 eV, so neither is given as a value.", "Within 1.5 eV of the Fermi level the density of states, per eV and atom and averaged over about 0.1 eV, is highest (1.60) at −1.40 eV. It stays above half of that from −1.68 to −0.98 eV, which reaches beyond those 1.5 eV. Within 1.5 eV of the Fermi level it is lowest (0.29) at −0.75 eV.", "The remaining notes are on the crystal's structure and ground state.", "The magnetic order is undecided, since a rougher run with opposed spins, which are slight within the atomic spheres, ended near or below parallel spins and wasn't followed up. DFT often gives a metal weak moments that the real one lacks, so this one's may not be real."]}, "run_times": {"this_property": ["Our DFT code, r²SCAN single point with density of states, 2 runs (14 atoms, 2,166-point k-mesh for the density of states, spin-polarised): 4.1 min (300 k-points) and 6.5 min (1,125 k-points) on 16 vCPUs (Intel Xeon)."]}}